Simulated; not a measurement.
{"material": "amorphous Zr₀.₈Ti₀.₂O₁.₄₅N₀.₃₆ on 4H-SiC", "family": "amorphous insulators on GaN and silicon carbide", "design": {"channel": "4H-SiC", "host": "Zr", "guest": "Ti", "share": 0.2, "nitrogen": 0.2}, "what": "one cell of amorphous Zr₀.₈Ti₀.₂O₁.₄₅N₀.₃₆", "formula": "Ti7Zr28N12O52", "method": "Quenched from the melt with the learned potential PET-MAD, which also gave the vibrations, and relaxed with its cell in r²SCAN (our DFT code). The gap with vibrations is from one snapshot, so its difference from the gap at rest is noisy. A gap is at Γ. It passes over one filled level for every 20 anions, and up to as many empty ones that are spread over fewer than ten atoms. The optical permittivity is from r²SCAN in VASP.", "check_against_measurements": {"summary": "Barriers for holes were compared with 18 photoemission values from three groups, mostly of simple oxides on GaN. A change of insulator within one group's values was 0.63 eV off, against 1.03 eV for predicting no change, but among the metal oxides alone it was hardly better than predicting no change. Barriers for electrons failed the same check (1.6 eV off, no better than no change), and oxynitrides, the interface's own dipole and the other properties are unchecked.", "properties": {"barrier for holes": {"bar": "missed, with an error in a change of 0.63 eV, where 0.5 was allowed and predicting no change gives 1.03", "least_change_taken_as_resolved": "0.65 eV"}}, "failed": {"barrier for electrons": "an error in a change of 1.63 eV, against a bar of 0.50 and 1.60 for predicting no change"}}, "known_limit": "Against 12 measured cases on GaN and SiC, ten of this method's conduction edges were within about 0.8 eV, as often high as low. MgO's was about 3 eV too low, and that of an oxide of Al and Ti 1.5 eV too high. So a change in the barrier for electrons between insulators was no better than predicting none.", "caveats": ["By our own rule, a cell is partly crystallised if its cations' strongest Bragg peak is over half a perfect crystal's. Glassy ones have 0.15 to 0.4 of it, and some lie between.", "The hybrid's gaps of these glasses can miss those of real films by about 2 eV either way. Silica's is 9.9 eV against a measured 8.9 (Afanas'ev and Stesmans, 2000), and MgO's barriers on GaN are 2.3 eV for holes and 0.1 for electrons, against a measured 1.2 and 2.8 (Supardan and colleagues, 2019)."], "quench_ps": 13.8, "partly_crystallised": false, "density_g_cm3": 5.225, "optical_permittivity_zz": 5.501, "gap_ev": {"r2scan": 2.98, "hse06": 3.792, "dielectric_dependent_pbe0": 3.989, "dielectric_dependent_pbe0_with_vibrations": 3.962}, "cations": {"Ti": {"anions_around": 5.714, "median_bond_angstrom": 1.978}, "Zr": {"anions_around": 6.679, "median_bond_angstrom": 2.165}}, "largest_force_left_ev_angstrom": 0.029, "structure_from_learned_potential": {"lattice_angstrom": [[10.827, 0.0, 0.0], [0.0, 10.827, 0.0], [0.0, 0.0, 10.827]], "sites_fractional": [["O", 0.1932, 0.3474, 0.2457], ["Zr", 0.7239, 0.287, 0.3468], ["Zr", 0.4197, 0.7654, 0.4065], ["Zr", 0.0145, 0.3447, 0.8522], ["O", 0.1192, 0.4939, 0.88], ["O", 0.4031, 0.5898, 0.4705], ["O", 0.9261, 0.3939, 0.3552], ["Zr", 0.2511, 0.9726, 0.1551], ["Ti", 0.0212, 0.1271, 0.0667], ["Zr", 0.0794, 0.9347, 0.8249], ["O", 0.4899, 0.8429, 0.8886], ["N", 0.1813, 0.221, 0.7518], ["Zr", 0.5656, 0.1746, 0.76], ["Zr", 0.2549, 0.4145, 0.0613], ["O", 0.781, 0.9575, 0.524], ["O", 0.2357, 0.1063, 0.5369], ["O", 0.1108, 0.5619, 0.3851], ["O", 0.673, 0.3106, 0.1549], ["Zr", 0.5501, 0.7806, 0.7304], ["N", 0.0353, 0.8564, 0.3661], ["Zr", 0.2413, 0.7046, 0.6759], ["Ti", 0.095, 0.7145, 0.2845], ["O", 0.4776, 0.1379, 0.589], ["O", 0.6519, 0.0981, 0.9183], ["N", 0.748, 0.7749, 0.7315], ["O", 0.427, 0.8685, 0.122], ["O", 0.1761, 0.8932, 0.6667], ["Zr", 0.5782, 0.4875, 0.1745], ["O", 0.6237, 0.0025, 0.1327], ["Zr", 0.2812, 0.4828, 0.3479], ["N", 0.1516, 0.0344, 0.967], ["O", 0.967, 0.2749, 0.1522], ["Zr", 0.7836, 0.5729, 0.894], ["O", 0.9399, 0.6722, 0.9625], ["O", 0.6322, 0.1434, 0.3948], ["N", 0.945, 0.678, 0.2108], ["O", 0.2868, 0.6773, 0.2833], ["Zr", 0.7925, 0.6678, 0.3528], ["O", 0.0266, 0.0865, 0.4619], ["O", 0.6086, 0.9742, 0.7072], ["N", 0.8668, 0.427, 0.9854], ["O", 0.2483, 0.7626, 0.4991], ["Zr", 0.8883, 0.9832, 0.366], ["O", 0.5538, 0.8949, 0.3571], ["O", 0.7758, 0.8452, 0.2772], ["O", 0.9783, 0.0394, 0.6963], ["Ti", 0.6134, 0.8551, 0.1951], ["O", 0.4696, 0.3539, 0.6873], ["O", 0.7177, 0.376, 0.5198], ["Ti", 0.2623, 0.1741, 0.9021], ["O", 0.361, 0.0973, 0.072], ["N", 0.9583, 0.3068, 0.6669], ["Zr", 0.327, 0.2519, 0.5915], ["N", 0.6534, 0.6487, 0.4862], ["O", 0.7096, 0.7745, 0.057], ["O", 0.9183, 0.1856, 0.9282], ["O", 0.7395, 0.1622, 0.6837], ["N", 0.6336, 0.5456, 0.716], ["O", 0.8651, 0.1612, 0.3238], ["Zr", 0.5468, 0.4863, 0.5249], ["N", 0.8759, 0.5194, 0.7332], ["O", 0.9238, 0.998, 0.1324], ["O", 0.1471, 0.5558, 0.6372], ["O", 0.1107, 0.536, 0.1149], ["O", 0.405, 0.64, 0.742], ["Zr", 0.3663, 0.6875, 0.1179], ["Zr", 0.5888, 0.0052, 0.5087], ["Zr", 0.7681, 0.3573, 0.6925], ["Zr", 0.7505, 0.2556, 0.9931], ["N", 0.6516, 0.3335, 0.8523], ["Ti", 0.0636, 0.1765, 0.6213], ["Zr", 0.4911, 0.4766, 0.8361], ["O", 0.4092, 0.0991, 0.8395], ["Zr", 0.88, 0.8189, 0.0807], ["O", 0.1412, 0.2717, 0.9958], ["Zr", 0.7985, 0.9702, 0.7287], ["O", 0.5939, 0.5435, 0.9843], ["Ti", 0.7663, 0.638, 0.63], ["O", 0.1266, 0.1003, 0.2161], ["O", 0.8994, 0.6287, 0.5007], ["Zr", 0.0513, 0.2425, 0.3296], ["N", 0.3883, 0.4866, 0.1778], ["O", 0.1511, 0.7553, 0.845], ["O", 0.177, 0.7891, 0.1132], ["O", 0.3745, 0.364, 0.4601], ["O", 0.5362, 0.6824, 0.2271], ["O", 0.1258, 0.3192, 0.4965], ["Zr", 0.5001, 0.0004, 0.9869], ["O", 0.5772, 0.42, 0.3482], ["O", 0.7605, 0.5311, 0.2298], ["O", 0.3678, 0.3409, 0.926], ["Zr", 0.1744, 0.9384, 0.4772], ["Zr", 0.9362, 0.4725, 0.1681], ["Ti", 0.1127, 0.636, 0.963], ["O", 0.4665, 0.847, 0.573], ["O", 0.3014, 0.5928, 0.9754], ["O", 0.3009, 0.9295, 0.3361], ["O", 0.9054, 0.908, 0.886], ["Zr", 0.013, 0.4778, 0.5443]]}, "structure_after_r2scan": {"lattice_angstrom": [[10.91, 0.005, 0.237], [0.005, 10.66, 0.073], [0.237, 0.073, 10.632]], "sites_fractional": [["O", 0.2176, 0.3442, 0.2484], ["Zr", 0.7374, 0.2949, 0.3736], ["Zr", 0.4062, 0.7786, 0.3738], ["Zr", 0.9943, 0.3583, 0.8704], ["O", 0.1142, 0.4995, 0.8729], ["O", 0.4107, 0.6036, 0.4488], ["O", 0.8648, 0.4456, 0.3391], ["Zr", 0.2291, 0.9594, 0.1385], ["Ti", 0.0152, 0.1408, 0.0771], ["Zr", 0.0802, 0.9375, 0.8225], ["O", 0.4987, 0.7909, 0.8966], ["N", 0.1922, 0.1851, 0.7327], ["Zr", 0.5594, 0.1689, 0.7496], ["Zr", 0.2564, 0.4074, 0.0634], ["O", 0.7899, 0.9466, 0.5406], ["O", 0.249, 0.1335, 0.446], ["O", 0.1163, 0.5506, 0.3865], ["O", 0.6742, 0.2952, 0.179], ["Zr", 0.5559, 0.7565, 0.7145], ["N", 0.0359, 0.8732, 0.345], ["Zr", 0.263, 0.7267, 0.6507], ["Ti", 0.0974, 0.7125, 0.2935], ["O", 0.4853, 0.1315, 0.5692], ["O", 0.6614, 0.0642, 0.9045], ["N", 0.7526, 0.7712, 0.7703], ["O", 0.3724, 0.8535, 0.0794], ["O", 0.175, 0.9062, 0.6474], ["Zr", 0.5917, 0.4692, 0.1721], ["O", 0.5901, 0.9909, 0.1263], ["Zr", 0.295, 0.4962, 0.3407], ["N", 0.1379, 0.0386, 0.9705], ["O", 0.9844, 0.2955, 0.168], ["Zr", 0.7615, 0.6211, 0.9258], ["O", 0.9421, 0.6538, 0.9886], ["O", 0.691, 0.1095, 0.3844], ["N", 0.9444, 0.6662, 0.2405], ["O", 0.2889, 0.6799, 0.2444], ["Zr", 0.7801, 0.6284, 0.3616], ["O", 0.0287, 0.0801, 0.4838], ["O", 0.6012, 0.9536, 0.7022], ["N", 0.8318, 0.4169, 0.9665], ["O", 0.2263, 0.7616, 0.4674], ["Zr", 0.8834, 0.004, 0.38], ["O", 0.5558, 0.893, 0.3605], ["O", 0.7848, 0.8404, 0.2882], ["O", 0.9628, 0.0425, 0.7168], ["Ti", 0.6419, 0.8512, 0.1974], ["O", 0.4635, 0.3486, 0.6874], ["O", 0.6901, 0.3656, 0.5491], ["Ti", 0.2608, 0.1641, 0.9002], ["O", 0.3495, 0.088, 0.0555], ["N", 0.9497, 0.3126, 0.6913], ["Zr", 0.3291, 0.2364, 0.5673], ["N", 0.6555, 0.6643, 0.5275], ["O", 0.7368, 0.7861, 0.0539], ["O", 0.9064, 0.1825, 0.9473], ["O", 0.7343, 0.1625, 0.6895], ["N", 0.6455, 0.5435, 0.7467], ["O", 0.8971, 0.2049, 0.3699], ["Zr", 0.5378, 0.5001, 0.5457], ["N", 0.8879, 0.5318, 0.7355], ["O", 0.905, 0.0214, 0.1572], ["O", 0.163, 0.5735, 0.6366], ["O", 0.1171, 0.5344, 0.1102], ["O", 0.4208, 0.6095, 0.7058], ["Zr", 0.417, 0.6719, 0.0699], ["Zr", 0.6048, 0.9917, 0.507], ["Zr", 0.7566, 0.376, 0.7269], ["Zr", 0.7308, 0.2337, 0.002], ["N", 0.6188, 0.3136, 0.8751], ["Ti", 0.0491, 0.1824, 0.6359], ["Zr", 0.4776, 0.4632, 0.8434], ["O", 0.4095, 0.0769, 0.8285], ["Zr", 0.9134, 0.8267, 0.1135], ["O", 0.1357, 0.273, 0.9866], ["Zr", 0.7877, 0.9736, 0.7654], ["O", 0.5745, 0.5641, 0.9932], ["Ti", 0.7898, 0.6488, 0.6483], ["O", 0.1218, 0.0992, 0.2207], ["O", 0.9032, 0.6343, 0.5039], ["Zr", 0.0867, 0.2397, 0.3403], ["N", 0.4048, 0.4788, 0.1688], ["O", 0.1692, 0.7589, 0.8361], ["O", 0.1122, 0.798, 0.102], ["O", 0.3912, 0.3753, 0.4568], ["O", 0.5397, 0.7061, 0.2171], ["O", 0.1179, 0.3241, 0.5121], ["Zr", 0.4873, 0.974, 0.9734], ["O", 0.6246, 0.4773, 0.3568], ["O", 0.7527, 0.567, 0.1575], ["O", 0.3597, 0.3211, 0.9244], ["Zr", 0.171, 0.9507, 0.4561], ["Zr", 0.9283, 0.4863, 0.1527], ["Ti", 0.1121, 0.6406, 0.9583], ["O", 0.4333, 0.8266, 0.5773], ["O", 0.3214, 0.5692, 0.9528], ["O", 0.304, 0.9321, 0.3131], ["O", 0.9192, 0.8983, 0.9085], ["Zr", 0.024, 0.4945, 0.5684]]}, "run_times": ["r²SCAN and HSE06 on the channel's crystal in our DFT code (8 atoms): 8 s on 16 vCPUs (Intel Xeon).", "melt, quench and vibrations of the glass with PET-MAD, 6 runs (99 atoms): 643 to 735 s each on 4 vCPUs (Intel Xeon).", "r²SCAN relaxation of the glass in our DFT code, 6 runs (99 atoms): 232 to 720 s each on 16 vCPUs (Intel Xeon).", "levels of the glass in our DFT code, once with HSE06 and twice with dielectric-dependent PBE0, 6 runs (99 atoms): 301 to 683 s each on 16 vCPUs (Intel Xeon).", "melt and quench of the insulator on the channel with PET-MAD, 10 runs (277 atoms): 645 to 2,069 s each on 16 vCPUs (AMD EPYC, Intel Xeon).", "r²SCAN relaxation of the stack in our DFT code, 10 runs (373 atoms): 207 to 551 s each on 16 vCPUs (Intel Xeon)."]}